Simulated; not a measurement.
{"formula": "LaNiRhSbP", "space_group": "P4/nmm", "property": "optical response and colour of a metal", "method": {"name": "r²SCAN", "program": "dft", "known_error": "In our tests on 21 metals, its reflectance near 633 nm missed the measured one by 4 percentage points in the median, but by 19 to 28 in copper, TiN and AuAl₂, and in an earlier test by 38 in VN."}, "notes": ["The spectrum is that of independent particles, without local fields or spin–orbit coupling. The free electrons' damping isn't calculated, but taken as 0.1 eV. The transitions between bands are smeared by 0.1 eV, and their lifetimes, which would smooth peaks and dips, are left out.", "A reflectance is a flat surface's at normal incidence, and the colour is that of its mirror reflection in daylight. They and ε are means over polarisations. The film is free-standing and has that mean ε, and the sunlight is AM1.5G. The sphere is far smaller than the wavelength, and a value for a range is a mean over photon energy.", "r²SCAN misplaces the f levels of La, so the transitions from or to them are unreliable.", "The lowest plasmon is taken as the first energy at which ε₁ rises through zero with an ε₂ under 2, or under 5 if that zero is sharp. The strongest peak of energy loss can lie far higher. Over 8 eV ε₁ often grazes zero, so the plasmon can be many eV wide, and another zero could have counted. Its energy hasn't been tested against measurement."], "structure": {"origin_choice": 2, "cell": {"a": 4.322, "c": 9.932}, "sites": [["La", "2c", 0.25, 0.25, 0.2776], ["Ni", "2c", 0.25, 0.25, 0.5879], ["Rh", "2a", 0.75, 0.25, 0], ["Sb", "2c", 0.25, 0.25, 0.8507], ["P", "2b", 0.75, 0.25, 0.5]], "relaxed_in": "r²SCAN", "starting_structure": "a calculated one from the Open Quantum Materials Database"}, "values": {"unscreened_plasma_energy_of_free_electrons_eV": 2.3, "least_unscreened_plasma_energy_over_polarisations_eV": 1.93, "polarisation_of_plasmon_and_onset": "across c", "lowest_plasmon_eV": 16.41, "interband_onset_eV": null, "reflectance_percent": {"450 nm": 47, "550 nm": 48, "633 nm": 51, "650 nm": 50}, "permittivity_at_633_nm": {"ε1": 4.2, "ε2": 19}, "interband_ε2": {"0.5 eV": 39, "0.75 eV": 35, "1 eV": 43, "1.25 eV": 26, "1.5 eV": 20, "2 eV": 19, "3 eV": 14, "5 eV": 8.3}, "colour_CIELAB": {"L*": 75, "a*": 1, "b*": 1, "C*": 2}, "sunlight_absorbed_by_an_opaque_piece_percent": 47, "daylight_through_a_10_nm_film_percent": 26, "width_of_hyperbolic_range_eV": 0.0, "absorption_of_a_small_sphere_in_water_um2_per_um3": {"400 to 700 nm": 15, "700 to 1350 nm": 5.9}, "mean_interband_ε2_from_800_to_2500_nm": 33}, "ground_state": {"method": "r²SCAN", "program": "dft", "energy_above_hull_meV_per_atom": 40, "magnetic_order": "none"}, "notes_on_the_results": {"notes": ["The free electrons' plasma energy is 2.30 eV (2.5 across c and 1.9 along c). The plasmon is given for light polarised across c, where the crystal conducts best. That polarisation's ε₁ first rises through zero at 0.64 eV, but with an ε₂ of 41 that is too damped to count as a plasmon. The lowest zero that is sharp, or has little loss, is the plasmon at 16.41 eV.", "Up to 8 eV, the mean ε₂ of the transitions between bands has local peaks of 48 at 0.9 eV and 7.9 at 6.2 eV. For light polarised across c, the ε₂ of the transitions between bands is already over 1 at 0.3 eV, the lowest energy that is looked at, so no onset is given. A clear window, in which it stays under 1 just above the plasmon, is looked for only where the plasmon lies under 5 eV.", "The absorption of a small sphere of it in water has no strong, clear peak between 0.5 and 5 eV, but rises to 58 μm² per μm³ by 5 eV. The sphere's plasmon needs ε₁ near −3.5 and a small ε₂.", "From 2.35 eV to 2.97 eV, ε₁ is negative for one polarisation and positive for another, and that is the widest of several such stretches. But to count as hyperbolic it has to be larger in size than ε₂ in both, and no such range is 0.05 eV wide. Within that stretch it comes nearest at 2.56 eV, where ε is 3.4 + 16i across c and −0.97 + 15i along c."]}, "run_times": {"this_property": ["r²SCAN single point with independent-particle optics (10 atoms, 294 k-points, 147-point k-mesh for the optics, 166 bands, k·p interpolation between the k-points): 2.5 min on 4 vCPUs (Intel Xeon)."]}}